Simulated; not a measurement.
{"formula": "InSbTe3", "space_group": "R3m", "property": "electronic permittivity and Born charges", "method": {"name": "HSE06 perturbation theory, with the ions held, on the structure from r²SCAN+rVV10", "program": "dft", "known_error": "In our tests of HSE06 on 19 crystals without moments, the electronic permittivity was typically 2% from the measured one, and at worst 35% too low."}, "notes": ["Those differ slightly, which adds to the error of any difference between the runs, and can by itself fail a check.", "The indices and the reflectance, at normal incidence, hold well below the gap and above the vibrations, and the polarisability is by Clausius and Mossotti's relation. A single permittivity is a mean over directions, and the single index and the reflectance follow from the mean electronic permittivity. The principal indices are listed lowest first, and the birefringence is their spread.", "Tensors have x along a and y in the plane of a and b, and a Born tensor is that of the atom at its site's listed position, with a row for each direction of the field. An element's sites are numbered in the structure's order.", "The structure's stability wasn't tested in HSE06.", "The remaining notes are on the crystal's structure and ground state.", "Without spin–orbit coupling, a narrow gap in r²SCAN+rVV10 of a compound of Sb, Te, Hg or Tl can be too wide as well as too narrow.", "With spin–orbit coupling a gap in r²SCAN+rVV10 is usually too narrow, so it needn't be nearer the real one than the gap without."], "caution": "Some of these results are doubtful; see the notes after them.", "structure": {"cell": {"a": 4.277, "c": 30.417}, "sites": [["In", "3a", 0, 0, 0], ["Sb", "3a", 0, 0, 0.205], ["Te", "3a", 0, 0, 0.3826], ["Te", "3a", 0, 0, 0.604], ["Te", "3a", 0, 0, 0.8165]], "relaxed_in": "r²SCAN+rVV10", "starting_structure": "a calculated one, made by putting other elements into a structure from the Materials Project or the Crystallography Open Database and relaxing it with the learned potential PET-OMat"}, "values": {"electronic_permittivity": 21.6, "refractive_index": 4.64, "principal_refractive_indices": [4.142, 4.873, 4.873], "birefringence": 0.731, "reflectance_below_the_gap": 0.417, "electronic_polarisability_Å3_per_formula_unit": 33.5, "electronic_permittivity_tensor": [[23.7, 0, 0], [0, 23.7, 0], [0, 0, 17.2]], "born_charges_e": [{"site": "In", "mean": 5.11, "tensor": [[5.76, 0, 0], [0, 5.76, 0], [0, 0, 3.83]]}, {"site": "Sb", "mean": 5.48, "tensor": [[7.31, 0, 0], [0, 7.31, 0], [0, 0, 1.81]]}, {"site": "Te1", "mean": -2.64, "tensor": [[-2.88, 0, 0], [0, -2.88, 0], [0, 0, -2.16]]}, {"site": "Te2", "mean": -5.03, "tensor": [[-5.85, 0, 0], [0, -5.85, 0], [0, 0, -3.38]]}, {"site": "Te3", "mean": -2.92, "tensor": [[-4.34, 0, 0], [0, -4.34, 0], [0, 0, -0.09]]}]}, "ground_state": {"method": "r²SCAN+rVV10", "program": "dft", "energy_above_hull_meV_per_atom": 15, "magnetic_order": "none"}, "notes_on_the_results": {"notes": ["Where the gap without exact exchange is narrow or closed, as it is here, HSE06's electronic permittivity can be far off.", "Spin–orbit coupling closes the gap in r²SCAN+rVV10, so these values, which leave it out, may be far off."]}, "run_times": {"this_property": ["HSE06 single point (5 atoms, 50 k-points): 11 s on 16 vCPUs (AMD EPYC).", "HSE06 DFPT permittivity and Born charges with their ground state (5 atoms, 50 k-points): 7.0 min on 16 vCPUs (AMD EPYC).", "HSE06 DFPT permittivity and Born charges with their ground state (5 atoms, 256 k-points, 1,536-point k-mesh for the field's response in a reduced basis, 3,200-point k-mesh for the sum of the electric susceptibility, 3×3×3 k-mesh for the exact exchange in that response): 37 min on 32 vCPUs (Intel Xeon).", "r²SCAN DFPT permittivity and Born charges with their ground state (5 atoms, 50 k-points): 63 s on 4 vCPUs (AMD EPYC).", "r²SCAN DFPT permittivity and Born charges with their ground state (5 atoms, 338 k-points, 968-point k-mesh for the density and further k-points of its own for the field's response): 3.9 min on 4 vCPUs (Intel Xeon 6975P-C).", "Together these used 22 vCPU-hours."]}}